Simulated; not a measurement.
{"series": "Permittivity and gap: perovskite ATiO₃ with 1 Mg for Ti and 1 O vacancy in 8 formula units, in the lowest arrangement found, stress-free", "what_changes": "A", "about": "These values are gathered from the members' own records, and the series may have further members that aren't given here. A pair of members is compared in the methods that have both. The methods disagree on it if two put it in opposite orders, each by more than any stated margin, and it's otherwise too close to tell if one is within that margin. Signs are counted likewise. A percentage is null where the mean size is within the margin. Agreement between methods doesn't show that they're right.", "quantities": [{"quantity": "1000 over the mean static permittivity", "methods_and_checks": [{"for": ["Ba"], "about": "DFT in VASP at 0 K, in small ordered cells, from structures that the learned potential PET-MAD proposed. Each functional has its own relaxations. A ferroelectric cell's permittivity is that of one frozen domain. So a dopant or strain that makes it more polar can lower it here, and yet raise it at room temperature, by bringing the Curie point nearer. No such permittivity has a check against measurements. Of the checks against measurements that bear on such cells, r²SCAN+rVV10 passed 2 and missed 3, as the members' records say. It missed the check of changes with doping and alloying. A doped cell is one arrangement in one shape of cell, either of which can decide the sign of a change."}, {"for": ["Ca"], "about": "DFT in VASP at 0 K, in small ordered cells, from structures that the learned potential PET-MAD proposed. Each functional has its own relaxations. A ferroelectric cell's permittivity is that of one frozen domain. So a dopant or strain that makes it more polar can lower it here, and yet raise it at room temperature, by bringing the Curie point nearer. No such permittivity has a check against measurements. Of the checks against measurements that bear on such cells, r²SCAN+rVV10 passed 2 and missed 3, as the members' records say. It missed the check of changes with doping and alloying. A doped cell is one arrangement in one shape of cell, either of which can decide the sign of a change. Undoped CaTiO₃'s permittivity in r²SCAN+rVV10 is about 290 to 590 along its axes, against a measured 170 at room temperature (quoted by Železný and others)."}, {"for": ["Sr"], "about": "DFT in VASP at 0 K, in small ordered cells, from structures that the learned potential PET-MAD proposed. Each functional has its own relaxations. A ferroelectric cell's permittivity is that of one frozen domain. So a dopant or strain that makes it more polar can lower it here, and yet raise it at room temperature, by bringing the Curie point nearer. No such permittivity has a check against measurements. Of the checks against measurements that bear on such cells, r²SCAN+rVV10 passed 2 and missed 3, as the members' records say. It missed the check of changes with doping and alloying. A doped cell is one arrangement in one shape of cell, either of which can decide the sign of a change. Undoped SrTiO₃ is slightly ferroelectric here in r²SCAN+rVV10 and PBEsol, but not in the LDA, so a change that undoes this can raise its permittivity. The real crystal isn't polar even when cold, because of its ions' quantum motion, which is left out here."}], "agreement": {"margin": 0.3, "all methods": {"on_each_pair's_order": {"agree": 2, "disagree": 1}}, "LDA against r²SCAN+rVV10": {"on_each_pair's_order": {"agree": 2, "disagree": 1}, "mean_difference": -0.667, "mean_absolute_difference_as_percent_of_the_mean_size": 48.6}}}, {"quantity": "the permittivity between fields of ±1 MV/cm along the most polarisable axis", "methods_and_checks": ["DFT in VASP at 0 K, in small ordered cells, from structures that the learned potential PET-MAD proposed. Each functional has its own relaxations. Of the checks against measurements that bear on such cells, r²SCAN+rVV10 passed none and missed 1, as the members' records say. A doped cell is one arrangement in one shape of cell, either of which can decide the sign of a change."], "agreement": {"margin": 4.7, "all methods": {"on_each_pair's_order": {"agree": 2, "disagree": 1}}, "LDA against r²SCAN+rVV10": {"on_each_pair's_order": {"agree": 3, "disagree": 0}, "mean_difference": -30.5, "mean_absolute_difference_as_percent_of_the_mean_size": 20.3}}}, {"quantity": "the gap, in eV", "methods_and_checks": ["DFT in VASP at 0 K, in small ordered cells, from structures that the learned potential PET-MAD proposed. Each functional has its own relaxations, but for the hybrids and any G₀W₀, which are on the r²SCAN+rVV10 structures. Of the checks against measurements that bear on such cells, HSE06 passed 1 and missed none, as the members' records say. A doped cell is one arrangement in one shape of cell, either of which can decide the sign of a change."], "agreement": {"margin": 0.02, "all methods": {"on_each_pair's_order": {"agree": 2, "disagree": 0, "too_close_to_tell": 1}}, "LDA against r²SCAN+rVV10": {"on_each_pair's_order": {"agree": 2, "disagree": 0, "too_close_to_tell": 1}, "mean_difference": -0.423, "mean_absolute_difference_as_percent_of_the_mean_size": 17.8}, "HSE06 against r²SCAN+rVV10": {"on_each_pair's_order": {"agree": 3, "disagree": 0}, "mean_difference": 1.14, "mean_absolute_difference_as_percent_of_the_mean_size": 48.1}, "dielectric-dependent hybrid against r²SCAN+rVV10": {"on_each_pair's_order": {"agree": 3, "disagree": 0}, "mean_difference": 1.23, "mean_absolute_difference_as_percent_of_the_mean_size": 51.9}}}]}